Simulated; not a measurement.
{"formula": "RbSbTeO6", "space_group": "P312", "property": "elastic stiffness", "method": {"name": "r²SCAN, from the stresses under strains of about 1% with the atoms relaxed, at 0 K", "program": "dft", "known_error": "In our tests of r²SCAN on semiconductors and insulators without moments, the bulk modulus was typically 6% from the measured one (167 crystals), and the shear modulus 4%, mostly too high (57)."}, "notes": ["The constants are the independent ones, in Voigt's notation, with x along a and y in the plane of a and b.", "The first three moduli are a polycrystal's, as Hill's means of Reuss's and Voigt's bounds, and they give the sound speeds and the Debye temperature. The hydrostatic bulk modulus is a single crystal's, in the limit of zero pressure. The minimum conductivity is Cahill's estimate of what vibrations alone would carry in the same solid fully disordered, at high temperature, and isn't the crystal's.", "An elastically stable crystal can still have unstable vibrations.", "The values leave out spin–orbit coupling.", "The remaining notes are on the crystal's structure and ground state.", "The gap in r²SCAN is typically 20 to 30% too narrow, by our tests."], "caution": "Some of these results are doubtful; see the notes after them.", "values": {"bulk_modulus_GPa": 57.0, "shear_modulus_GPa": 27.8, "young_modulus_GPa": 71.7, "poisson_ratio": 0.29, "elastically_stable": true, "elastic_constants_GPa": {"C11": 176, "C12": 85.3, "C13": 18.8, "C33": 48.3, "C44": 14.6, "C15": -5.8}, "density_g_per_cm3": 4.69, "hydrostatic_bulk_modulus_GPa": 42.2, "bulk_modulus_bounds_GPa": [42.2, 71.9], "shear_modulus_bounds_GPa": [22.1, 33.5], "universal_anisotropy_index": 3.3, "bulk_over_shear_modulus": 2.05, "young_moduli_along_x_y_z_GPa": [128, 128, 45.6], "linear_compressibilities_along_x_y_z_per_TPa": [2.47, 2.47, 18.8], "longitudinal_sound_speed_km_per_s": 4.48, "transverse_sound_speed_km_per_s": 2.43, "mean_sound_speed_km_per_s": 2.72, "debye_temperature_K": 315, "minimum_lattice_thermal_conductivity_W_per_m_K": 0.79}, "structure": {"cell": {"a": 5.255, "c": 6.38}, "sites": [["Rb", "1a", 0, 0, 0], ["Sb", "1d", "1/3", "2/3", 0.5], ["Te", "1f", "2/3", "1/3", 0.5], ["O", "6l", 0.3887, 0.0083, 0.6728]], "relaxed_in": "r²SCAN", "starting_structure": "a calculated one from the Alexandria database"}, "ground_state": {"method": "r²SCAN", "program": "dft", "energy_above_hull_meV_per_atom": 24, "magnetic_order": "none"}, "notes_on_the_results": {"notes": ["The crystal is so anisotropic that its polycrystal's moduli are only a rough guide.", "The remaining notes are on the crystal's structure and ground state.", "The crystal lies 24 meV per atom above another structure of this formula, one from our own calculations in space group Imma."]}, "run_times": {"this_property": ["r²SCAN relaxation in a fixed cell for the elastic constants, 5 runs (9 atoms, 150 k-points): from 25 s (5 steps) to 67 s (6 steps) on 4 vCPUs, summing to 3.2 min."]}}